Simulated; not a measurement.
{"series": "Responses to fields and strains: Hf0.5Zr0.5O2 with 4 X on cation sites and 4 Nb on cation sites, in a cell of 32 formula units, stress-free", "what_changes": "the element X", "about": "These values are gathered from the members' own records, and the series may have further members that aren't given here. A pair of members is compared in the methods that have both. The methods disagree on it if two put it in opposite orders, each by more than any stated margin, and it's otherwise too close to tell if one is within that margin. Signs are counted likewise. A percentage is null where the mean size is within the margin. Agreement between methods doesn't show that they're right.", "quantities": [{"quantity": "the polar phase's mean static permittivity", "methods_and_checks": ["DFT, for one domain at 0 K, from structures that the learned potential PET-MAD proposed. Each functional has its own relaxations. Against measurements, the static permittivity of stress-free cells in r²SCAN+rVV10 had errors of −31 to +145% (8 values) in HfO2 and its alloys and −11 to +27% (6 values) in ZrO2 and its alloys."], "members": [{"member": "Al", "r²SCAN+rVV10": 25.9, "r²SCAN": 34.1, "PBEsol": 26.7, "LDA": 24.9}, {"member": "Ga", "note": "In r²SCAN the polar cell lies 33% of the way from the pure phase to the tetragonal phase, so its piezoelectric constants can be far from an undistorted one's.", "r²SCAN+rVV10": 27.0, "r²SCAN": 35.5, "PBEsol": 28.2, "LDA": 25.6}, {"member": "In", "r²SCAN+rVV10": 24.5, "r²SCAN": 25.6, "PBEsol": 26.1, "LDA": 24.3, "HSE06": 25.1}, {"member": "Sc", "r²SCAN+rVV10": 24.7, "r²SCAN": 25.7, "PBEsol": 26.2, "LDA": 24.4, "HSE06": 24.8}, {"member": "Y", "r²SCAN+rVV10": 25.4, "r²SCAN": 26.6, "PBEsol": 26.8, "LDA": 24.8, "HSE06": 26.0}, {"member": "La", "note": "Its own record lists a doubt. The polar phase's ions don't respond linearly to fields of ±1 MV/cm in r²SCAN+rVV10, so its linear values may hold only for much smaller ones. The polar phase's ions don't respond linearly to strains of ±0.5% in r²SCAN+rVV10, so its linear values may hold only for much smaller ones.", "r²SCAN+rVV10": 30.8, "PBEsol": 35.8, "LDA": 28.9}, {"member": "Gd", "r²SCAN+rVV10": 26.2, "r²SCAN": 27.7, "PBEsol": 27.5, "LDA": 25.4, "HSE06": 27.8}, {"member": "Lu", "r²SCAN+rVV10": 24.5, "r²SCAN": 25.6, "PBEsol": 26.0, "LDA": 24.1, "HSE06": 25.0}], "agreement": {"margin": 0.3, "all methods": {"on_each_member's_sign": {"agree": 8, "disagree": 0}, "on_each_pair's_order": {"agree": 22, "disagree": 1, "too_close_to_tell": 5}}, "PBEsol against r²SCAN+rVV10": {"on_each_member's_sign": {"agree": 8, "disagree": 0}, "on_each_pair's_order": {"agree": 23, "disagree": 0, "too_close_to_tell": 5}, "mean_difference": 1.79, "mean_absolute_difference_as_percent_of_the_mean_size": 6.8, "mean_absolute_difference_in_changes_between_members_as_percent_of_their_mean_size": 52.1}, "LDA against r²SCAN+rVV10": {"on_each_member's_sign": {"agree": 8, "disagree": 0}, "on_each_pair's_order": {"agree": 22, "disagree": 0, "too_close_to_tell": 6}, "mean_difference": -0.825, "mean_absolute_difference_as_percent_of_the_mean_size": 3.2, "mean_absolute_difference_in_changes_between_members_as_percent_of_their_mean_size": 31.5}, "r²SCAN against r²SCAN+rVV10": {"on_each_member's_sign": {"agree": 7, "disagree": 0}, "on_each_pair's_order": {"agree": 17, "disagree": 0, "too_close_to_tell": 4}, "mean_difference": 3.23, "mean_absolute_difference_as_percent_of_the_mean_size": 12.7, "mean_absolute_difference_in_changes_between_members_as_percent_of_their_mean_size": 306.6}, "HSE06 against r²SCAN+rVV10": {"on_each_member's_sign": {"agree": 5, "disagree": 0}, "on_each_pair's_order": {"agree": 7, "disagree": 0, "too_close_to_tell": 3}, "mean_difference": 0.68, "mean_absolute_difference_as_percent_of_the_mean_size": 2.7, "mean_absolute_difference_in_changes_between_members_as_percent_of_their_mean_size": 72.1}}}, {"quantity": "the polar phase's e33, in C/m²", "methods_and_checks": ["DFT, for one domain at 0 K, from structures that the learned potential PET-MAD proposed. Each functional has its own relaxations. Signs are for an axis along the polarisation, as counted from the fluorite structure. This quantity wasn't checked against measurements in HfO2 or ZrO2."], "members": [{"member": "Al", "r²SCAN+rVV10": -2.06, "r²SCAN": -4.41, "PBEsol": -1.97, "LDA": -1.58}, {"member": "Ga", "note": "In r²SCAN the polar cell lies 33% of the way from the pure phase to the tetragonal phase, so its piezoelectric constants can be far from an undistorted one's.", "r²SCAN+rVV10": -2.1, "r²SCAN": -3.68, "PBEsol": -1.92, "LDA": -1.89}, {"member": "In", "r²SCAN+rVV10": -1.75, "r²SCAN": -1.73, "PBEsol": -1.68, "LDA": -1.78, "HSE06": -1.84}, {"member": "Sc", "r²SCAN+rVV10": -1.56, "r²SCAN": -1.49, "PBEsol": -1.48, "LDA": -1.61, "HSE06": -1.53}, {"member": "Y", "r²SCAN+rVV10": -1.81, "r²SCAN": -1.76, "PBEsol": -1.66, "LDA": -1.81, "HSE06": -1.82}, {"member": "La", "note": "Its own record lists a doubt. The polar phase's ions don't respond linearly to fields of ±1 MV/cm in r²SCAN+rVV10, so its linear values may hold only for much smaller ones. The polar phase's ions don't respond linearly to strains of ±0.5% in r²SCAN+rVV10, so its linear values may hold only for much smaller ones.", "r²SCAN+rVV10": -3.79, "PBEsol": -4.74, "LDA": -3.02}, {"member": "Gd", "r²SCAN+rVV10": -2.05, "r²SCAN": -2.05, "PBEsol": -1.85, "LDA": -1.98, "HSE06": -2.39}, {"member": "Lu", "r²SCAN+rVV10": -1.61, "r²SCAN": -1.53, "PBEsol": -1.5, "LDA": -1.63, "HSE06": -1.59}], "agreement": {"margin": 0.015, "all methods": {"on_each_member's_sign": {"agree": 8, "disagree": 0}, "on_each_pair's_order": {"agree": 20, "disagree": 8}}, "PBEsol against r²SCAN+rVV10": {"on_each_member's_sign": {"agree": 8, "disagree": 0}, "on_each_pair's_order": {"agree": 25, "disagree": 2, "too_close_to_tell": 1}, "mean_difference": -0.00875, "mean_absolute_difference_as_percent_of_the_mean_size": 10.9, "mean_absolute_difference_in_changes_between_members_as_percent_of_their_mean_size": 45.9}, "LDA against r²SCAN+rVV10": {"on_each_member's_sign": {"agree": 8, "disagree": 0}, "on_each_pair's_order": {"agree": 22, "disagree": 5, "too_close_to_tell": 1}, "mean_difference": 0.179, "mean_absolute_difference_as_percent_of_the_mean_size": 9.7, "mean_absolute_difference_in_changes_between_members_as_percent_of_their_mean_size": 47.1}, "r²SCAN against r²SCAN+rVV10": {"on_each_member's_sign": {"agree": 7, "disagree": 0}, "on_each_pair's_order": {"agree": 19, "disagree": 1, "too_close_to_tell": 1}, "mean_difference": -0.53, "mean_absolute_difference_as_percent_of_the_mean_size": 32.1, "mean_absolute_difference_in_changes_between_members_as_percent_of_their_mean_size": 377.3}, "HSE06 against r²SCAN+rVV10": {"on_each_member's_sign": {"agree": 5, "disagree": 0}, "on_each_pair's_order": {"agree": 9, "disagree": 1}, "mean_difference": -0.078, "mean_absolute_difference_as_percent_of_the_mean_size": 5.6, "mean_absolute_difference_in_changes_between_members_as_percent_of_their_mean_size": 72.0}}}, {"quantity": "the polar phase's d33 with its plane clamped, in pm/V", "methods_and_checks": ["DFT, for one domain at 0 K, from structures that the learned potential PET-MAD proposed. Each functional has its own relaxations. Signs are for an axis along the polarisation, as counted from the fluorite structure. This quantity wasn't checked against measurements in HfO2 or ZrO2."], "members": [{"member": "Al", "note": "Its own record lists a doubt. The polar phase's softest strain has a modulus of 46 GPa in r²SCAN+rVV10, 24 GPa in r²SCAN, 40 GPa in PBEsol and 61 GPa in LDA, so the constants d that involve it are uncertain.", "r²SCAN+rVV10": -6.14, "r²SCAN": -16.49, "PBEsol": -6.5, "LDA": -4.25}, {"member": "Ga", "note": "In r²SCAN the polar cell lies 33% of the way from the pure phase to the tetragonal phase, so its piezoelectric constants can be far from an undistorted one's. The polar phase's softest strain has a modulus of 60 GPa in r²SCAN+rVV10, 27 GPa in r²SCAN, 57 GPa in PBEsol and 69 GPa in LDA, so the constants d that involve it are uncertain.", "r²SCAN+rVV10": -5.71, "r²SCAN": -11.91, "PBEsol": -5.39, "LDA": -5.01}, {"member": "In", "r²SCAN+rVV10": -4.79, "r²SCAN": -4.74, "PBEsol": -4.8, "LDA": -4.88, "HSE06": -5.01}, {"member": "Sc", "r²SCAN+rVV10": -4.15, "r²SCAN": -3.96, "PBEsol": -4.07, "LDA": -4.27, "HSE06": -3.97}, {"member": "Y", "r²SCAN+rVV10": -5.04, "r²SCAN": -4.87, "PBEsol": -4.76, "LDA": -5.01, "HSE06": -5.01}, {"member": "La", "note": "Its own record lists a doubt. The polar phase's softest strain has a modulus of 51 GPa in r²SCAN+rVV10, 35 GPa in PBEsol and 70 GPa in LDA, so the constants d that involve it are uncertain. The polar phase's ions don't respond linearly to fields of ±1 MV/cm in r²SCAN+rVV10, so its linear values may hold only for much smaller ones. The polar phase's ions don't respond linearly to strains of ±0.5% in r²SCAN+rVV10, so its linear values may hold only for much smaller ones.", "r²SCAN+rVV10": -13.9, "PBEsol": -19.97, "LDA": -10.46}, {"member": "Gd", "note": "Its own record lists a doubt. The polar phase's softest strain has a modulus of 79 GPa in r²SCAN+rVV10, 67 GPa in r²SCAN, 74 GPa in PBEsol, 83 GPa in LDA and 48 GPa in HSE06, so the constants d that involve it are uncertain.", "r²SCAN+rVV10": -5.91, "r²SCAN": -5.89, "PBEsol": -5.46, "LDA": -5.69, "HSE06": -7.12}, {"member": "Lu", "r²SCAN+rVV10": -4.38, "r²SCAN": -4.15, "PBEsol": -4.22, "LDA": -4.44, "HSE06": -4.25}], "agreement": {"margin": 0.05, "all methods": {"on_each_member's_sign": {"agree": 8, "disagree": 0}, "on_each_pair's_order": {"agree": 19, "disagree": 6, "too_close_to_tell": 3}}, "PBEsol against r²SCAN+rVV10": {"on_each_member's_sign": {"agree": 8, "disagree": 0}, "on_each_pair's_order": {"agree": 27, "disagree": 0, "too_close_to_tell": 1}, "mean_difference": -0.644, "mean_absolute_difference_as_percent_of_the_mean_size": 15.5, "mean_absolute_difference_in_changes_between_members_as_percent_of_their_mean_size": 61.7}, "LDA against r²SCAN+rVV10": {"on_each_member's_sign": {"agree": 8, "disagree": 0}, "on_each_pair's_order": {"agree": 21, "disagree": 5, "too_close_to_tell": 2}, "mean_difference": 0.751, "mean_absolute_difference_as_percent_of_the_mean_size": 13.1, "mean_absolute_difference_in_changes_between_members_as_percent_of_their_mean_size": 46.0}, "r²SCAN against r²SCAN+rVV10": {"on_each_member's_sign": {"agree": 7, "disagree": 0}, "on_each_pair's_order": {"agree": 20, "disagree": 1}, "mean_difference": -2.27, "mean_absolute_difference_as_percent_of_the_mean_size": 47.6, "mean_absolute_difference_in_changes_between_members_as_percent_of_their_mean_size": 448.9}, "HSE06 against r²SCAN+rVV10": {"on_each_member's_sign": {"agree": 5, "disagree": 0}, "on_each_pair's_order": {"agree": 9, "disagree": 0, "too_close_to_tell": 1}, "mean_difference": -0.218, "mean_absolute_difference_as_percent_of_the_mean_size": 7.3, "mean_absolute_difference_in_changes_between_members_as_percent_of_their_mean_size": 74.9}}}, {"quantity": "the tetragonal phase's mean static permittivity", "methods_and_checks": ["DFT, for one domain at 0 K, from structures that the learned potential PET-MAD proposed. Each functional has its own relaxations. Against measurements, the static permittivity of stress-free cells in r²SCAN+rVV10 had errors of −31 to +145% (8 values) in HfO2 and its alloys and −11 to +27% (6 values) in ZrO2 and its alloys."], "members": [{"member": "Al", "note": "No value in r²SCAN+rVV10. It relaxed to a structure nearer to the polar phase."}, {"member": "Ga", "note": "In every method the tetragonal cell has distorted with the cell's own period, and only 38 to 50% of the Hf and Zr that could have eight bonds keep them. That can halve its permittivity.", "r²SCAN+rVV10": 41.3, "r²SCAN": 41.7, "PBEsol": 44.4, "LDA": 42.5, "HSE06": 39.9}, {"member": "In", "note": "In r²SCAN, PBEsol and HSE06 the tetragonal cell has distorted with the cell's own period, and only 58 to 67% of the Hf and Zr that could have eight bonds keep them. That can halve its permittivity. The other methods are in a less distorted form. In r²SCAN+rVV10 the tetragonal cell would deform if it were wholly free, so its permittivity is only that of a held cell. The other methods weren't tested for that. The tetragonal phase's ions don't respond linearly to fields of ±1 MV/cm in r²SCAN+rVV10, so its linear values may hold only for much smaller ones.", "PBEsol": 75.1, "LDA": 76.7, "HSE06": 59.4}, {"member": "Sc", "note": "In HSE06 the tetragonal cell has distorted with the cell's own period, and only 62% of the Hf and Zr that could have eight bonds keep them. That can halve its permittivity. The other methods are in a less distorted form.", "r²SCAN+rVV10": 51.2, "r²SCAN": 49.0, "PBEsol": 56.2, "LDA": 43.9, "HSE06": 45.7}, {"member": "Y", "r²SCAN+rVV10": 36.3, "r²SCAN": 38.9, "PBEsol": 38.5, "LDA": 35.7, "HSE06": 36.5}, {"member": "La", "note": "In every method the tetragonal cell has distorted with the cell's own period, and only 42 to 79% of the Hf and Zr that could have eight bonds keep them. That can halve its permittivity.", "r²SCAN+rVV10": 38.9, "r²SCAN": 49.8, "PBEsol": 41.6, "LDA": 36.0, "HSE06": 33.7}, {"member": "Gd", "note": "In HSE06 the tetragonal cell has distorted with the cell's own period, and only 79% of the Hf and Zr that could have eight bonds keep them. That can halve its permittivity. The other methods are in a less distorted form.", "r²SCAN+rVV10": 36.6, "r²SCAN": 39.2, "PBEsol": 38.6, "LDA": 35.2, "HSE06": 37.3}, {"member": "Lu", "r²SCAN+rVV10": 37.9, "r²SCAN": 40.8, "PBEsol": 40.5, "LDA": 37.9, "HSE06": 37.5}]}, {"quantity": "the monoclinic phase's mean static permittivity", "methods_and_checks": ["DFT, for one domain at 0 K, from structures that the learned potential PET-MAD proposed. Each functional has its own relaxations. Against measurements, the static permittivity of stress-free cells in r²SCAN+rVV10 had errors of −31 to +145% (8 values) in HfO2 and its alloys and −11 to +27% (6 values) in ZrO2 and its alloys."], "members": [{"member": "Al", "r²SCAN+rVV10": 20.1, "r²SCAN": 20.5, "PBEsol": 20.9, "LDA": 19.7, "HSE06": 19.5}, {"member": "Ga", "r²SCAN+rVV10": 20.5, "r²SCAN": 20.9, "PBEsol": 21.5, "LDA": 20.4, "HSE06": 20.1}, {"member": "In", "r²SCAN+rVV10": 20.0, "r²SCAN": 20.3, "PBEsol": 21.0, "LDA": 19.9, "HSE06": 19.8}, {"member": "Sc", "r²SCAN+rVV10": 20.0, "r²SCAN": 20.4, "PBEsol": 21.0, "LDA": 19.9, "HSE06": 19.6}, {"member": "Y", "r²SCAN+rVV10": 20.2, "r²SCAN": 20.5, "PBEsol": 21.1, "LDA": 19.9, "HSE06": 19.7}, {"member": "La", "note": "In r²SCAN+rVV10 the monoclinic cell lies 25% of the way from the pure phase to the tetragonal phase, so its permittivity can be far from an undistorted one's.", "r²SCAN+rVV10": 23.4, "r²SCAN": 24.7, "PBEsol": 23.1, "LDA": 21.8, "HSE06": 24.5}, {"member": "Gd", "r²SCAN+rVV10": 20.6, "r²SCAN": 21.0, "PBEsol": 21.4, "LDA": 20.2, "HSE06": 20.2}, {"member": "Lu", "r²SCAN+rVV10": 19.9, "r²SCAN": 20.2, "PBEsol": 20.8, "LDA": 19.7, "HSE06": 19.5}], "agreement": {"margin": 0.2, "all methods": {"on_each_member's_sign": {"agree": 8, "disagree": 0}, "on_each_pair's_order": {"agree": 17, "disagree": 0, "too_close_to_tell": 11}}, "r²SCAN against r²SCAN+rVV10": {"on_each_member's_sign": {"agree": 8, "disagree": 0}, "on_each_pair's_order": {"agree": 18, "disagree": 0, "too_close_to_tell": 10}, "mean_difference": 0.475, "mean_absolute_difference_as_percent_of_the_mean_size": 2.3, "mean_absolute_difference_in_changes_between_members_as_percent_of_their_mean_size": 26.8}, "PBEsol against r²SCAN+rVV10": {"on_each_member's_sign": {"agree": 8, "disagree": 0}, "on_each_pair's_order": {"agree": 18, "disagree": 0, "too_close_to_tell": 10}, "mean_difference": 0.763, "mean_absolute_difference_as_percent_of_the_mean_size": 4.1, "mean_absolute_difference_in_changes_between_members_as_percent_of_their_mean_size": 36.8}, "LDA against r²SCAN+rVV10": {"on_each_member's_sign": {"agree": 8, "disagree": 0}, "on_each_pair's_order": {"agree": 17, "disagree": 0, "too_close_to_tell": 11}, "mean_difference": -0.4, "mean_absolute_difference_as_percent_of_the_mean_size": 1.9, "mean_absolute_difference_in_changes_between_members_as_percent_of_their_mean_size": 44.7}, "HSE06 against r²SCAN+rVV10": {"on_each_member's_sign": {"agree": 8, "disagree": 0}, "on_each_pair's_order": {"agree": 17, "disagree": 0, "too_close_to_tell": 11}, "mean_difference": -0.225, "mean_absolute_difference_as_percent_of_the_mean_size": 2.4, "mean_absolute_difference_in_changes_between_members_as_percent_of_their_mean_size": 46.0}}}]}